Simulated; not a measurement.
{"formula": "BaNiZn", "space_group": "P4/nmm", "property": "one free layer's structure and bands, and the energy to peel it off the crystal", "method": {"name": "r²SCAN+rVV10", "program": "dft", "known_error": "Layers with moments or a Hubbard U are all but untested against measurement, and in our tests of r²SCAN+rVV10 on others its exfoliation energies lay within the wide scatter of measurements for three crystals and 35% under the one measurement for a fourth, and of gapless layers only graphene has been compared, whose work function it put 0.3 eV too low."}, "notes": ["The layer's values leave out spin–orbit coupling.", "The free layer keeps the order of spins that it has within the crystal, though the crystal as a whole is antiferromagnetic, and no other was tried.", "r²SCAN can give a metal moments that the real one lacks, so the layer's may be false, and so may the bands that it has with them.", "The layer was relaxed with about 14 Å of vacuum between its images, keeping its symmetry, and wasn't tested for distortions or unstable vibrations. Its cell is converged to about 0.3% by its stress, with any steps made between relaxations in fixed cells.", "The space group and the ground state are the bulk crystal's, as are the sizes of the errors in the later notes, though their warnings about the method hold for the layer too."], "caution": "Some of these results are doubtful; see the notes after them.", "values": {"exfoliation_energy_meV_per_Å2": 30.4, "exfoliation_energy_meV_per_atom": 99, "layer_band_gap_eV": 0.0, "layer_states_at_fermi_level_per_eV_per_atom": 0.57, "layer_work_function_eV": 2.41, "layer_magnetic_order": "ferromagnetic", "layer_net_moment_μB_per_formula_unit": 0.08, "layer_thickness_between_outermost_nuclei_Å": 4.81, "layer_strain_when_freed_percent": -1.3, "layer_spacing_in_the_crystal_Å": 8.04, "shortest_contact_between_layers_Å": 4.58}, "structure": {"free_layer": {"layer_group_in_its_standard_setting": "p4/nmm", "cell": {"a": 4.356, "b": 4.356, "gamma": 90.0}, "columns": ["element", "x", "y", "height_Å", "moment_within_its_sphere_μB"], "atoms": [["Ba", 0.0, 0.0, -2.405, -0.02], ["Ba", 0.5, 0.5, 2.405, -0.02], ["Ni", 0.0, 0.5, 0.0, 0.27], ["Ni", 0.5, 0.0, 0.0, 0.27], ["Zn", 0.5, 0.5, -1.018, -0.01], ["Zn", 0.0, 0.0, 1.018, -0.01]], "relaxed_in": "r²SCAN+rVV10"}, "bulk_crystal": {"origin_choice": 2, "cell": {"a": 4.415, "c": 8.036}, "sites": [["Ba", "2c", 0.25, 0.25, 0.2913], ["Ni", "2a", 0.75, 0.25, 0], ["Zn", "2c", 0.25, 0.25, 0.8742]], "relaxed_in": "r²SCAN+rVV10", "starting_structure": "a calculated one from the Alexandria database"}}, "ground_state": {"method": "r²SCAN+rVV10", "program": "dft", "energy_above_hull_meV_per_atom": 99, "magnetic_order": "antiferromagnetic", "kind_of_order_is_decided_in_this_method": false}, "notes_on_the_results": {"notes": ["Those differ slightly, which adds to the error of any difference between the runs, and can by itself fail a check.", "The shortest contact between the crystal's layers is Ba–Ba, which may be partly a chemical bond, unlike those in the van der Waals crystals of our tests.", "The remaining notes are on the crystal's structure and ground state.", "The magnetic order is undecided, since the lowest states are too close to rank with confidence. DFT often gives a metal weak moments that the real one lacks, so this one's may not be real."]}, "run_times": {"this_property": ["r²SCAN+rVV10 single point, 2 runs (12 atoms, 845 k-points, spin-polarised): 33 s to 4.2 min each on 16 vCPUs.", "r²SCAN+rVV10 single point, 3 runs (6 atoms, 169 k-points, spin-polarised, cell with vacuum): 2.4 to 8.8 min each on 4 vCPUs (Intel Xeon), summing to 20 min.", "r²SCAN+rVV10 relaxation in a fixed cell, 5 runs (6 atoms, 169 k-points, spin-polarised, cell with vacuum): from 45 s (3 steps) to 2.8 min (4 steps) on 16 vCPUs, summing to 9.4 min.", "r²SCAN+rVV10 single point with band energies (6 atoms, 169 k-points, bands at 77 k-points, spin-polarised, cell with vacuum): 55 s on 16 vCPUs (Intel Xeon).", "Together these used 5.3 vCPU-hours."]}}